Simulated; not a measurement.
{"formula": "Ti2AsSe2", "space_group": "R-3m", "property": "plasma frequency and Fermi velocity", "method": {"name": "r²SCAN+rVV10", "program": "The DFT code and BoltzTraP2 26.3.1", "known_error": "In our tests on 28 metals, its plasma frequencies missed the measured ones by 13% in the median and were mostly too high, most of all in the magnets Fe and FeSn, at 1.7 and 2.6 times the measured."}, "notes": ["BoltzTraP2 interpolated the bands from 256 irreducible k-points. The sums over the Fermi surface are at 300 K, without spin–orbit coupling. The plasma frequency is Drude's, unscreened. All electrons are taken to have one mean free path λ, which isn't calculated. Correlations that make electrons heavier are left out."], "structure": {"cell": {"a": 3.579, "c": 27.158}, "sites": [["Ti", "6c", 0, 0, 0.3893], ["As", "3a", 0, 0, 0], ["Se", "6c", 0, 0, 0.222]], "relaxed_in": "r²SCAN+rVV10", "starting_structure": "a calculated one from the Alexandria database"}, "values": {"plasma_frequency_eV": 3.08, "rms_fermi_velocity_1e5_m_per_s": 3.86, "resistivity_times_mean_free_path_1e-16_ohm_m2": 21.1, "lowest_plasma_frequency_eV": 1.5, "highest_plasma_frequency_eV": 3.62, "resistivity_times_mean_free_path_along_best_axis_1e-16_ohm_m2": 15.5, "resistivity_times_mean_free_path_along_worst_axis_1e-16_ohm_m2": 75.5}, "ground_state": {"method": "r²SCAN+rVV10", "program": "dft", "energy_above_hull_meV_per_atom": 29, "magnetic_order": "none"}, "notes_on_the_results": {"notes": ["The plasma frequency is 3.62 eV in the ab plane and 1.50 along c, with a root mean square of 3.08. On their own k-mesh, these sums have 0.49 states per eV and atom at the Fermi level.", "The resistivity times λ is 15.5 × 10⁻¹⁶ Ω m² in the ab plane and 75.5 along c, with a harmonic mean of 21.1."]}, "run_times": {"this_property": ["r²SCAN+rVV10 single point with band energies (5 atoms, 578 k-points, bands at 88 k-points): 13 s on 4 vCPUs (AMD EPYC).", "r²SCAN+rVV10 single point with band energies, 2 runs (5 atoms, 578 k-points): 10 s (bands at 256 k-points) and 10 s (bands at 320 k-points) on 16 vCPUs (AMD EPYC).", "BoltzTraP2, band interpolation and Boltzmann transport, 2 runs (5 atoms, 6 bands): 3 s (88 irreducible k-points) and 3 s (256 irreducible k-points) on 4 vCPUs (AMD EPYC).", "Together these used 6.6 vCPU-minutes."]}}